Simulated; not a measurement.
{"formula": "CaCo2O4", "space_group": "Pnma", "property": "point defect", "of": {"defect": "Yb on Ca's site"}, "method": {"name": "r²SCAN supercell at one k-point, searched from several starting structures in PBEsol, corrected for its size, and set against HSE06's band edges", "program": "VASP 6.6.1, with our DFT code for the band edges and the permittivity, and pydefect 0.10.1 for the correction", "known_error": "Levels of a 4f shell weren't checked against measurement, but in r²SCAN Eu's lay 1.1 and 2.9 eV nearer the valence band, in two crystals, than an empirical model of spectra puts them; formation energies were 0.5 eV off for Schottky and Frenkel pairs, nearly all in halides, and a like calculation of neutral oxygen vacancies was 0.8 eV off."}, "notes": ["Charges from +2 to −2 were calculated, in a supercell of 112 atoms whose images lie 10.5 Å apart. There, at one mean-value k-point, away from Γ, VASP relaxed 16 defect structures with PBEsol, and then, with r²SCAN, the best at each charge that the defect held. A relaxation stops, often at its first step in the second functional, once it is predicted to gain under 4 meV more in the first or 8 meV in the second, and that gain is counted. One that runs out of steps may have up to 50 meV left. The size correction (after Kumagai and Oba) uses a static permittivity of 11.4 to 11.6 by axis.", "An electron that might trap itself beside it wasn't sought. Only the nearest neighbours are listed, so longer bonds may be left out. The host's Co may turn high-spin beside a defect, which wasn't sought, so lower states may have been missed.", "The remaining notes are on the crystal's structure and ground state.", "A real form can lie above another if it is made at high pressure or temperature. DFT can also misrank two forms, as r²SCAN puts rutile above anatase, and hcp Co above bcc.", "The gap in r²SCAN is typically 20 to 30% too narrow, by our tests."], "caution": "Some of these results are doubtful; see the notes after them.", "structure": {"cell": {"a": 8.763, "b": 2.899, "c": 10.244}, "sites": [["Ca", "4c", 0.2385, 0.25, 0.1638], ["Co", "4c", 0.056, 0.25, 0.3883], ["Co", "4c", 0.0844, 0.25, 0.9024], ["O", "4c", 0.0804, 0.25, 0.5719], ["O", "4c", 0.3026, 0.25, 0.8453], ["O", "4c", 0.3862, 0.25, 0.5235], ["O", "4c", 0.4681, 0.25, 0.288]], "relaxed_in": "r²SCAN", "starting_structure": "a calculated one from the Materials Project"}, "values": {"stable_charges": null, "transition_levels": null, "formation_energy_with_fermi_level_at_valence_band_top_eV": null, "formation_energy_with_fermi_level_in_mid_gap_eV": null}, "ground_state": {"method": "r²SCAN", "program": "our DFT code", "energy_above_hull_meV_per_atom": 34, "magnetic_order": "none"}, "notes_on_the_results": {"notes": ["The band edges are HSE06's, by our DFT code, 3.6 eV apart. Aligned by the mean electrostatic potential, HSE06's valence-band top lies 1.53 eV below r²SCAN's, and its conduction-band bottom 0.79 eV above r²SCAN's, whose gap is 1.23 eV with the supercell's settings. Unless it is said below, a deep level stays put while those edges move, so its depth changes by that edge's shift.", "The defect's levels aren't settled, since at a charge of +2, 0 and −1 a run didn't finish or didn't settle.", "The study goes on without counting those runs of the defect, so none of the numbers below is settled. That leaves no calculated state at a charge of +2 and −1, though one there may be stable. It may lie far lower, so any formation energy below may be far too high, and any charge beyond those that were calculated is a guess. As the Fermi level rises through the gap, the defect's charge goes from +1 to 0. (+1/0) lies 2.27 eV above the valence-band top and 1.29 eV below the conduction-band bottom.", "At a charge of 0, it has 8 O at 2.28 to 2.40 Å and 1 Co at 2.82 Å, where Ca had 8 O at 2.32 to 2.42 Å and 1 Co at 2.80 Å. At a charge of +1, with one unpaired electron and 77% of the atoms' spin on one Yb, it has 8 O at 2.28 to 2.37 Å and 1 Co at 2.82 Å, where Ca had 8 O at 2.32 to 2.42 Å and 1 Co at 2.80 Å.", "Formation energy, not settled: 0.51 eV with the Fermi level in mid-gap (−1.26 eV at the valence-band top and 1.00 eV at the conduction-band bottom), under the conditions of growth that favour the defect most, with chemical potentials, counted from the elements at 0 K, of −6.18 eV for Yb and −4.78 eV for Ca, in equilibrium with solid CaO from the Materials Project, solid Co₃O₄ from the Materials Project and solid Yb₂O₃ from the Materials Project. Where the energy is below zero, the defect would form until it had moved the Fermi level.", "At a charge of 0 the defect can capture a hole from the valence-band top, which frees 2.27 eV. Its luminescence isn't settled, since its levels aren't, so these numbers are only for information. The atoms then move, by 0.4 amu^½ Å in mass-weighted distance, and give 0.10 eV to phonons, so the emission peaks at 2.16 eV. Of that relaxation, 0.07 eV is the correction for the cell's size, mostly for the ions' polarisation beyond it. The motion and its forces are only those within the cell. They relax too little within the cell for the phonons' energy to be told from noise, but by a classical estimate the band is 0.17 eV wide at half its height at 300 K. As it came, that energy is 61 meV, for a Huang–Rhys factor of 1.7, which is only for information. The two states' parabolas cross 11.6 eV up, which is the classical barrier to capture without light. Any error in HSE06's gap passes into these energies.", "At a charge of +2, 0 and −1 at least one starting structure didn't settle, or rearranged the whole cell, and is left out. Where Yb has a partly filled d or f shell, its levels are less sure, since r²SCAN misplaces such a shell. Spin–orbit coupling is left out, though it is strong in the f shell of Yb.", "The remaining notes are on the crystal's structure and ground state.", "The crystal lies 34 meV per atom above another structure of this formula, one from the Materials Project in space group Pmmn."]}, "run_times": {"this_property": ["Our DFT code, r²SCAN single point (28 atoms, 40 k-points): 13 s on 4 vCPUs (AMD EPYC).", "Our DFT code, HSE06 single point with band energies (28 atoms, 81 k-points, bands at 4 k-points): 5.1 min on 16 vCPUs (AMD EPYC).", "Our DFT code, r²SCAN single point with band energies (28 atoms, 108 k-points, bands at 4 k-points): 30 s on 4 vCPUs (AMD EPYC).", "Our DFT code, r²SCAN DFPT Γ-point phonons, permittivity and Born charges with their ground state (28 atoms, 108 k-points, further k-points of its own for the field's response): 1.9 min on 16 vCPUs (AMD EPYC).", "pydefect, finite-size charge corrections, 15 runs: 2 to 3 s each on 4 vCPUs, summing to 42 s.", "Its runs, timed or not, include those on the perfect crystal, and any on an element, but not those behind its hull of competing phases."]}}